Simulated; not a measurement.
{"step": "Ir(EtCp)(cod)* → Ir(cyclo[CCH2CH2CHCHCH2CH2CH])(EtCp)* + H*", "covered_by": "(EtCp)*, 2 in the cell, or 1.1 a nm²", "abbreviations": {"EtCp": "ethylcyclopentadienyl, C7H9", "cod": "1,5-cyclooctadiene, C8H12"}, "face": "Ir(211)", "about": "Part of a network of reactions for the thermal atomic layer deposition of Ir on itself. The slab was cut from the crystal at rev-vdW-DF2's lattice (a = 3.859 Å), and is 8.5 Å thick, with its lowest 50% of atoms held. It has (111) terraces three atoms wide, between (100) steps. In rev-vdW-DF2's tests of this slab with Cl, CO and an adatom, a finer k-mesh than the energies' moved an energy of adsorption by up to 0.008 eV (0.4%), a wider cell (where the site was the same) by 0.009 eV (0.5%), and more held layers by 0.02 eV (1.2%), where the percentages are of those energies' mean size.", "method": "Plane-wave PAW DFT in our DFT code. rev-vdW-DF2 made the structures and vibrations, from starts that learned potentials proposed, and r²SCAN+rVV10, optB88-vdW and RPBE are single points on those structures. optB88-vdW is close kin to rev-vdW-DF2, so their agreement shows little. RPBE has no dispersion, so it binds large fragments too weakly, to the slab and to each other. A star marks what is adsorbed. Energies are electronic, with no zero-point energy unless they say so. PET-MAD ran with D3 dispersion. The slab is Ir120, with its lowest 60 atoms held, in a cell of 1.82 nm² by 27.5 Å, with a dipole correction. Its k-mesh is 2×2 shifted for structures and 2×2 shifted for energies, which are extrapolated from a Gaussian smearing of 0.2 eV. Each energy had a search for lower electronic states. rev-vdW-DF2's also tested for a magnet, and the other methods have spin only where it found one. In a bond or a structure the slab's atoms are marked (s) and the layer's (l), and z is from the slab's highest atom under the layer alone. Atoms count as bonded within 1.22 times the sum of their covalent radii plus 0.1 Å, and hollows of different stacking aren't told apart. Wavenumbers are with the slab held still, so by the reduced mass the stretch of a bond to one of its atoms is too low, by up to about half where that atom is much the lighter. The layer is held still too, so the stretch of a heavy atom's bond to one of its light atoms can be several times too low. The layer's copies are spectators, and whatever the equation names is added to them. Every structure has that same count, which stay whole on the slab but are arranged anew, and its energy is taken against the layer alone, as its own search arranged it, which needn't be the lowest way. What is added can squeeze the spectators into the rest of a small cell, which can cost more than on a wide face at this coverage. Only a metal atom that is added, bare or in a complex, may bond to spectators, and not if one of its ligands is their like. Any other bond to one counts as another species, and so as another step. Whether such a layer would form, or last at a process's temperature, isn't tested here. Each reactant and product is at its lowest found, in a cell of its own with the whole layer. But Ir(EtCp)(cod)* was sought by landing the free molecule, so a lower form may lie behind a barrier. A path may pass through such a form, and the values still count from the given one.", "the_layer_alone_in_rev-vdW-DF2": {"copies_by_their_bonds": {"C to 1 Ir (×5)": 2}}, "search": "The learned potential PET-MAD began 18 scans and 40 guesses with the bonds half made, tried tops in 64 further arrangements of the spectators, and refined the lowest. A further search put DFT's top on the clean face among the spectators. Another search began from a low pose of Ir(EtCp)(cod)* that DFT had relaxed, and DFT also tried pulling that apart. DFT tried only the lowest few paths, and a lower one may exist. Moves between sites, of the spectators too, are taken to be faster than the step.", "known_errors": ["Against 15 barriers of small molecules on Ru, Rh, Ir and NiAl, derived from measurements (three are those of functionals that match molecular beams, one of them RPBE), the mean absolute error was 0.41 eV (46% of the mean size) in rev-vdW-DF2, 0.50 (55%) in r²SCAN+rVV10, 0.35 (39%) in optB88-vdW and 0.16 (18%) in RPBE. On average rev-vdW-DF2 put the 7 from the gas 0.56 eV (77%) too low, the 5 splittings on the surface 0.29 eV (31%) too low and the 3 recombinations 0.28 eV (22%) too high. In rev-vdW-DF2, 29 differences between them of over 0.2 eV (0.87 on average) were 58% off, and 86% had the right sign. So rev-vdW-DF2 missed our pass mark (0.2 eV and 25%, with differences under 50% off and 85% right in sign). RPBE met it. Trends between faces are barely tested. No measured case had a halogen, a precursor or a large ligand, or was on Mo or a silicide.", "In all 26 whole reactions that were checked against tabulated enthalpies (of metal halides, carbonyls and RuO₄), all four methods put the way from the gaseous precursor to the film too far uphill, by a mean 1.6 to 1.9 eV a molecule (47% to 57% of the mean size). Their spread doesn't show this error, and how it's shared among the steps is unknown.", "That check is of clean faces. Among spectators only two values were checked, water's binding among O on Ru and CO's barrier to burning among O on Rh (with 0.44 of a layer, against the measured 0.5), and the mean absolute error was 0.18 eV (20% of the mean size) in rev-vdW-DF2, 0.33 (37%) in r²SCAN+rVV10, 0.18 (21%) in optB88-vdW and 0.27 (30%) in RPBE. These are too few for a pass.", "A lower arrangement may exist. A fragment that is no step's reactant has seldom had such a start.", "Of 161 random states and tops on covered faces, a search twice as long from another seed found one lower by over 0.1 eV for 29 (18%), by 1.12 eV at most, and only a higher one for 25. It found one for 1 of the 2 that had none.", "In 14 random cases with no spin in the narrower cells, VASP's r²SCAN+rVV10 gave the saddles' heights over their two ends within 0.008 eV of this program's on average (1.0% of their mean size), and 0.04 eV at worst."], "outcome": "The top is a saddle that was converged on DFT's forces, with a negative curvature along its mode. DFT relaxations from its two sides gave the structures before and after it. Those could stop at 0.05 eV/Å, so either may be a shelf and no true minimum.", "top_above_the_reactants_eV": {"covered": {"rev-vdW-DF2": 0.82, "r²SCAN+rVV10": 0.76, "optB88-vdW": 0.85, "RPBE": 1.1, "range": "0.34 eV, 39% of their mean size (0.09 eV without RPBE)"}, "clean": {"rev-vdW-DF2": 0.26, "r²SCAN+rVV10": 0.27, "optB88-vdW": 0.3, "RPBE": -0.08}}, "top_above_the_free_molecule_eV": {"covered": {"rev-vdW-DF2": -2.87, "r²SCAN+rVV10": -3.69, "optB88-vdW": -2.7, "RPBE": 1.51, "range": "5.20 eV, 193% of their mean size (0.99 eV without RPBE)", "signs": "differ, but only by RPBE's"}, "clean": {"rev-vdW-DF2": -4.09, "r²SCAN+rVV10": -4.87, "optB88-vdW": -3.86, "RPBE": -0.7}}, "rise_of_the_top_from_the_clean_face_eV": {"rev-vdW-DF2": 1.22, "r²SCAN+rVV10": 1.18, "optB88-vdW": 1.15, "RPBE": 2.2, "range": "1.05 eV, 73% of their mean size (0.07 eV without RPBE)", "signs": "agree"}, "rates": {"about": "By transition-state theory, at kT/h over the highest in free energy of the top and the two sides, with no tunnelling, diffusion or count of equivalent paths. Where two fragments meet, a constant is per site, and is to be multiplied by both coverages. The adsorbate's atoms vibrate harmonically on a rigid slab, with imaginary modes and those under 50 cm⁻¹ raised to that, which understates the entropy of what is loosely bound. They leave out the layer's own vibrations and the entropy of its arrangements. The products apart have no energy here, so no rise to them is counted.", "°C": [200, 300, 400], "forward": {"rev-vdW-DF2_zero_point_change_to_the_top_eV": -0.09, "rev-vdW-DF2_prefactor_over_the_top_at_300_°C_per_s": "6.6e+12", "log10_rate_constant_per_s": {"rev-vdW-DF2": [5.0, 6.4, 7.4], "r²SCAN+rVV10": [5.6, 6.9, 7.8], "optB88-vdW": [4.6, 6.1, 7.1], "RPBE": [2.0, 4.0, 5.3], "range": [3.6, 2.9, 2.5], "range_without_RPBE": [1.0, 0.8, 0.7]}}, "from_the_gas": {"about": "Of an ideal gas that is trapped at every collision, and then either leaves or takes this step, on 15 sites a nm². It assumes a free way to where the path begins, which may be a ready hole in the layer, so the real chance may be orders of magnitude lower.", "collisions_per_site_and_s_at_10_Pa": [4100.0, 3700.0, 3400.0], "log10_chance_per_collision_if_the_way_in_is_free": {"rev-vdW-DF2": [0.0, 0.0, 0.0], "r²SCAN+rVV10": [0.0, 0.0, 0.0], "optB88-vdW": [0.0, 0.0, 0.0], "RPBE": [-22.3, -19.7, -17.9], "range": [22.3, 19.7, 17.9], "range_without_RPBE": [0.0, 0.0, 0.0]}}}, "in_rev-vdW-DF2": {"apart": {"Ir(EtCp)(cod)*": "Ir to 5 Ir; C to 1 Ir (×5)"}, "along_the_path": {"before": {"eV_against_the_top_on_the_structures_mesh": -0.55, "parting_C30–H31_Å": 1.1, "bonded": "Ir to 5 Ir; C to 1 Ir (×5)"}, "top": {"eV_against_the_top_on_the_structures_mesh": 0.0, "parting_C30–H31_Å": 1.43, "bonded": "Ir to 5 Ir; C to 1 Ir (×5); H to 1 Ir"}, "after": {"eV_against_the_top_on_the_structures_mesh": -0.47, "parting_C30–H31_Å": 2.54, "bonded": "Ir to 5 Ir; C to 1 Ir (×5); H to 2 Ir"}}, "at_the_top": {"bonds_to_the_slab_Å": {"Ir1–Ir(s)": [2.77, 2.78, 2.82, 2.86, 2.95], "C9–Ir(s)": [2.06], "C10–Ir(s)": [2.19], "C12–Ir(s)": [2.15], "C16–Ir(s)": [2.21], "C30–Ir(s)": [2.07], "H31–Ir(s)": [1.67]}, "own_bonds_Å": {"C2–C6": 1.52, "C6–C9": 1.53, "C9–C10": 1.51, "C10–C12": 1.51, "Ir1–C14": 2.16, "C12–C14": 1.54, "C9–C16": 1.5, "C14–C16": 1.51, "Ir1–C18": 2.22, "Ir1–C20": 2.19, "C18–C20": 1.42, "C20–C22": 1.53, "C22–C25": 1.53, "Ir1–C28": 2.25, "C25–C28": 1.51, "Ir1–C30": 2.27, "C28–C30": 1.43, "C30–C32": 1.51, "C18–C35": 1.5, "C32–C35": 1.53}, "bader_charge_e": -0.23, "bader_charges_e": {"Ir1": 0.33, "C2": 0.01, "C6": 0.06, "C9": -0.1, "C10": -0.09, "C12": -0.09, "C14": -0.08, "C16": -0.1, "C18": -0.1, "C20": -0.09, "C22": 0.05, "C25": 0.05, "C28": -0.07, "C30": -0.18, "C32": 0.04, "C35": 0.04}, "work_function_eV": {"the_layer_alone": 4.48, "with_it": 3.67}, "wavenumbers_cm-1": "572i 76 79 86 106 118 119 141 165 166 190 202 220 235 264 285 293 303 316 330 335 369 400 426 439 485 500 568 576 582 633 660 682 694 697 720 770 804 810 813 815 857 858 869 899 900 920 927 939 957 969 975 979 990 1011 1018 1027 1047 1051 1064 1077 1087 1136 1152 1166 1176 1180 1194 1205 1214 1236 1239 1259 1275 1284 1294 1303 1312 1321 1324 1341 1384 1393 1406 1411 1415 1425 1429 1442 1455 1916 2632 2798 2854 2879 2886 2898 2899 2900 2918 2925 2934 2935 2940 2953 2954 2979 2990 3006 3022 3158", "to_the_nearest_spectators_Å": ["H21–H(l) 1.95", "H37–H(l) 2.28"], "structure_Å": "Ir1 0.00 0.00 1.05; C2 0.22 -6.49 2.70; H3 0.17 -6.98 3.68; H4 -0.47 -7.09 2.04; H5 1.24 -6.61 2.30; C6 -0.22 -5.04 2.78; H7 0.38 -4.53 3.56; H8 -1.27 -4.99 3.12; C9 -0.08 -4.19 1.51; C10 1.29 -4.07 0.89; H11 1.96 -4.92 1.14; C12 1.86 -2.71 1.18; H13 2.72 -2.74 1.87; C14 0.70 -1.90 1.79; H15 0.94 -1.73 2.85; C16 -0.53 -2.78 1.69; H17 -1.24 -2.69 2.53; C18 0.79 1.84 2.01; H19 1.62 2.21 1.39; C20 1.04 0.72 2.84; H21 2.03 0.28 2.78; C22 0.34 0.53 4.18; H23 0.13 1.52 4.61; H24 1.03 0.04 4.88; C25 -0.95 -0.29 4.07; H26 -0.74 -1.35 4.29; H27 -1.70 0.03 4.81; C28 -1.54 -0.22 2.68; H29 -2.22 -1.04 2.44; C30 -1.81 1.00 1.99; H31 -3.15 0.86 1.52; C32 -1.61 2.33 2.66; H33 -2.39 3.04 2.30; H34 -1.75 2.23 3.75; C35 -0.24 2.90 2.31; H36 -0.34 3.53 1.41; H37 0.14 3.56 3.12; Ir(s) -0.08 1.32 -1.43; Ir(s) 0.44 -1.36 -1.42; Ir(s) 2.32 0.38 -0.73; Ir(s) -1.72 -1.93 0.03; Ir(s) -2.42 0.85 0.02; Ir(s) -1.34 -4.59 -0.08; Ir(s) 1.00 -4.09 -1.28; Ir(s) 2.86 -2.27 -0.68; H(l) 3.63 -0.80 2.49; H(l) 0.62 5.50 2.03"}}, "notes": ["Where a top lies below the reactants or the products, the barrier is only the rise to the higher of those.", "In RPBE the reactant lies above the free molecule at this structure, so barriers and rates from that state mean little there."], "doubts": ["The barrier to getting through the layer from the gas has no estimate here, and may be what limits this step.", "Some of these results are doubtful; see the notes after them."], "notes_on_the_results": {"doubts": ["Ir(EtCp)(cod)* has a ring that lies on the surface, and holds its Ir by only one carbon, so it's well on the way to splitting.", "Ir(EtCp)(cod)* on the clean face has a ring that lies on the slab, and holds its Ir by only one carbon, so it's well on the way to splitting."]}, "run_times": ["a search for a fragment's layers with the learned potential PET-MAD (280 atoms): 9,107 s on 16 vCPUs (Intel Xeon).", "anneals by molecular dynamics, and relaxations with a learned potential, and not DFT (152 atoms): 111 s on one shared H100.", "relaxations with a learned potential, and not DFT (152 atoms): 2 s on one shared H100.", "rev-vdW-DF2 relaxation of a slab in our DFT code, 5 runs (152 atoms): 386 to 1,256 s each on 16 vCPUs (AMD EPYC, Intel Xeon).", "rev-vdW-DF2 single point on a slab in our DFT code, with a search for lower electronic states, 4 runs (152 to 189 atoms): 138 to 1,186 s each on 16 vCPUs (AMD EPYC, Intel Xeon).", "a search for a fragment's poses with the learned potential PET-MAD (157 atoms): 911 s on 16 vCPUs (AMD EPYC).", "a search for a step's saddles with the learned potential PET-MAD, 4 runs (157 to 189 atoms): 1,123 to 6,020 s each on 16 vCPUs (AMD EPYC, Intel Xeon).", "a search for a fragment's poses among spectators with the learned potential PET-MAD (189 atoms): 1,173 s on 16 vCPUs (Intel Xeon).", "rev-vdW-DF2 search for a saddle and its ends in our DFT code, with the learned potential PET-MAD choosing the steps, 3 runs (189 atoms): 2,764 to 7,189 s each on 16 vCPUs (AMD EPYC, Intel Xeon).", "r²SCAN+rVV10 single point on a slab in our DFT code, with a search for lower electronic states, 2 runs (152 to 189 atoms): 485 to 907 s each on 16 vCPUs (Intel Xeon).", "optB88-vdW single point on a slab in our DFT code, with a search for lower electronic states, 2 runs (152 to 189 atoms): 182 to 241 s each on 16 vCPUs (Intel Xeon).", "RPBE single point on a slab in our DFT code, with a search for lower electronic states, 2 runs (152 to 189 atoms): 118 to 246 s each on 16 vCPUs (Intel Xeon).", "rev-vdW-DF2 force constants of an adsorbate by finite differences in our DFT code, 7 runs (189 atoms): 1,801 to 2,933 s each on 16 vCPUs (AMD EPYC, Intel Xeon)."]}